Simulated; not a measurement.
{"formula": "Ba8NiAg2", "space_group": "C2/m", "property": "orbital make-up of the electronic states", "method": {"name": "r²SCAN+rVV10, with Löwdin's projections of the states", "program": "our DFT code", "known_error": "In our tests on 61 crystals, our DFT code and VASP agreed within 0.05 eV on a centre and 1 point on a share nine times in ten, but another choice of orbitals often changes a share by 10 to 60% of itself, and typically moves a centre by 0.1 eV, or by 0.3 for an early metal's d and 0.7 for a metal's p."}, "notes": ["Our DFT code projects the states on free atoms' orbitals, made orthogonal by Löwdin's method, and our own script averages over energy, so counts and shares are approximate.", "A shell's centre is the mean energy of the middle 80% of its filled states, over all its element's atoms, and its marks are the means around their 10% and 90% points. Its count includes its share of the bonds, so a formally empty shell has one too.", "Energies are from the Fermi level, and states are counted down to −12 eV, or −17 for Ba 5p. A shell may have gaps between its marks, so its centre is a mean and needn't be a level. Weight in a distant band can pull a mark far out, and the centre too.", "Densities of states are of both spins, and are converged to about 5%, except beside narrow peaks and in dips. Those at the Fermi level are averaged over about 0.1 eV, so beside a steep edge they take in its tail.", "The rest of the states lies in shells that aren't named, such as most elements' outer s, or in no orbital, as between the atoms. Most metals' empty p shells aren't projected on, so their neighbours' counts and shares take in part of that weight.", "The empty d shell of Ba is projected on for the shares, and not for the counts.", "The d shell of Ba is wide enough to take in part of the neighbours' states, so its weight at the Fermi level can be too high.", "These states are calculated without spin–orbit coupling, which would split Ba 5p.", "The remaining notes are on the crystal's structure and ground state.", "r²SCAN+rVV10 can give a metal moments that are too large, or that the real one lacks, and can choose the wrong order."], "caution": "The crystal's structure or ground state is in some doubt; see the notes after the results.", "values": {"filled_shells": {"Ba 5p": {"electrons_per_atom": 6.0, "centre_eV": -14.51, "lower_mark_eV": -14.8, "upper_mark_eV": -14.2}, "Ni 3d": {"electrons_per_atom": 9.2, "centre_eV": -1.66, "lower_mark_eV": -1.8, "upper_mark_eV": -1.5}, "Ag 4d": {"electrons_per_atom": 9.9, "centre_eV": -5.01, "lower_mark_eV": -5.5, "upper_mark_eV": -4.6}}, "states_at_the_fermi_level_per_eV_per_atom": 0.69, "mean_states_per_eV_per_atom_in_ranges_from_the_fermi_level": {"−1.5 to 0 eV": 0.72, "−0.3 to 0 eV": 0.72, "0 to 0.3 eV": 1.06, "0 to 1.5 eV": 1.47}, "shares_at_the_fermi_level_percent": {"Ba 5d": 75, "Ni 3d": 2, "the rest": 23}, "states_at_the_fermi_level_per_eV_per_atom_of_its_element": {"Ba 5d": 0.71, "Ni 3d": 0.15, "Ag 4d": 0.018}}, "structure": {"cell": {"a": 15.22, "b": 8.368, "c": 8.531, "beta": 91.14}, "sites": [["Ba", "4i", 0.1995, 0, 0.8969], ["Ba", "4i", 0.2951, 0, 0.4032], ["Ba", "8j", 0.0381, 0.2467, 0.2412], ["Ni", "2a", 0, 0, 0], ["Ag", "4i", 0.0917, 0, 0.5452]], "relaxed_in": "r²SCAN+rVV10", "starting_structure": "a calculated one from the Alexandria database"}, "ground_state": {"method": "r²SCAN+rVV10", "program": "our DFT code", "energy_above_hull_meV_per_atom": 51, "magnetic_order": "ferromagnetic", "kind_of_order_is_decided_in_this_method": false}, "notes_on_the_results": {"notes": ["Within 1.5 eV of the Fermi level the density of states, per eV and atom and averaged over about 0.1 eV, is highest (1.87) at +1.10 eV. Within 1.5 eV of the Fermi level it is lowest (0.49) at −1.20 eV.", "The remaining notes are on the crystal's structure and ground state.", "The magnetic order is undecided, since no order with opposed spins was tried."]}, "run_times": {"this_property": ["Our DFT code, r²SCAN+rVV10 single point with density of states, 2 runs (11 atoms, 100 k-points, 648-point k-mesh for the density of states, spin-polarised): 3.8 to 3.9 min each on 16 vCPUs (AMD EPYC).", "Of these, the runs added for the analysis of the shells (methods run: r²SCAN+rVV10) used 63 vCPU-minutes.", "Of these, the runs added for the analysis of the Fermi level (methods run: r²SCAN+rVV10) used 61 vCPU-minutes.", "A calculation may also rest on runs that weren't added for it."]}}